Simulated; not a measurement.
{"formula": "Ba6In2N", "space_group": "Fm-3m", "property": "Bader charges", "method": {"name": "r²SCAN, with Bader's analysis of the density", "program": "our DFT code", "known_error": "In our tests on over 100 crystals, our DFT code's and VASP's mean charges of an element differed by 0.01 e in the median, and by about 0.3 e at most, in perchlorates, where our DFT code's match a calculation with all the electrons."}, "notes": ["A Bader charge is not an oxidation state: in a salt it's usually smaller, and in an alloy it also counts how the atoms share the space.", "Our own script averages the atoms' charges, and gives any maximum of the density on a bond between two like atoms of a non-metal or metalloid to those atoms.", "Electrons between the atoms, as in an electride, count as an atom's unless the density has a maximum there.", "The remaining notes are on the crystal's structure and ground state.", "r²SCAN can give a metal moments that are too large, or that the real one lacks, and can choose the wrong order."], "structure": {"cell": {"a": 11.319}, "sites": [["Ba", "24e", 0.2379, 0, 0], ["In", "8c", 0.25, 0.25, 0.25], ["N", "4a", 0, 0, 0]], "relaxed_in": "r²SCAN", "starting_structure": "a calculated one from the Alexandria database"}, "values": {"mean_charges_e": {"Ba": 1.02, "In": -1.98, "N": -1.84}, "mean_basin_volumes_Å3": {"Ba": 34.5, "In": 65.1, "N": 18.3}, "electrons_outside_the_atoms_per_formula_unit": 0.34}, "ground_state": {"method": "r²SCAN", "program": "our DFT code", "energy_above_hull_meV_per_atom": 1, "magnetic_order": "ferromagnetic"}, "notes_on_the_results": {"notes": ["The density has maxima away from the nuclei, whose 0.34 electrons per formula unit belong to no atom."]}, "run_times": {"this_property": ["Our DFT code, r²SCAN single point with Bader charges (9 atoms, 6×6×6 k-mesh, spin-polarised): 54 s on 4 vCPUs (AMD EPYC)."]}}